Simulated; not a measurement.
{"material": "HfRh₃ on ZnO(000-1)", "family": "contacts to zinc oxide and gallium oxide", "design": {"semiconductor": "ZnO", "face": "(000-1)", "contact": "HfRh3"}, "name": "HfRh₃ on ZnO(000-1)", "semiconductor": "ZnO", "semiconductor_face": "(000-1)", "contact": "HfRh3", "contact_structure": "relaxed from COD 1537856", "contact_space_group": "Pm-3m", "spin": "none, so any magnetic order is left out", "terminating_element": null, "segregated_element": null, "method": "Periodic cells of alternating semiconductor and contact, each with two interfaces and its own orientation of the contact, which takes the strain. The learned potential PET-MAD chose each cell's endings and arrangement. Our DFT code then relaxed all but the semiconductor's middle in r²SCAN (PAW, 480 eV). A barrier joins r²SCAN's Fermi level to the bulk's HSE06 band edges through the electrostatic potential in that middle, with spin–orbit coupling in the valence edge. It is the named face's, and the interface energy is the mean of that face's and the opposite one's. The interface energy is against the bulk semiconductor and the strained contact, whose strain energy is the learned potential's, at the chemical potentials given, which are in the middle of any range that is left free, and against the pure element for any added atoms. That with no reservoir has each cell at the potentials that favour it least, of those that the two crystals allow. A relaxation has settled once its forces are under 0.12 eV/Å and the next step promises under 0.03 eV, or once they are under 0.35 eV/Å and two steps have gained under 0.03 eV.", "check_against_measurements": {"summary": "This method failed its comparison with measurements on such contacts. Against published electron barriers of 28 contacts on ZnO and β-Ga₂O₃, it was 0.57 eV off (root mean square), and 0.28 eV too low on average. The difference between two contacts was 0.75 eV off, which is worse than the 0.25 eV of predicting none, as it makes barriers vary with the metal far more than measured ones do. Compounds and interface energies are unchecked. That comparison came before the search was made to favour stoichiometric faces, and a rerun of most of its cases was still worse than predicting none. The calculated gaps of ZnO and β-Ga₂O₃ are only 2.50 and 4.19 eV, against a measured 3.35 (as quoted in Allen's thesis, University of Canterbury, 2008) and 4.88 (as quoted by Mock et al., Physical Review B 96, 245205, 2017), so hole barriers are probably too low. So these values are this method's, and aren't known to be a real contact's.", "properties": {}}, "notes": ["on this polar face the barrier is rough, as the potential's slope in the semiconductor's middle is followed in a straight line to the face", "every interface is clean and at 0 K; the search lets the outer 3 to 4 Å of each crystal mix, which for a reactive metal can take up most or all of the contact, as that may be only 11 Å thick", "the search is short and can miss the lowest arrangement, and the barriers have no image lowering or band bending", "the k-mesh is shifted to leave out the zone's centre, so states at a band's very edge aren't sampled; a negative barrier means that the Fermi level lies in the band, and its size is rough", "VASP supplied the band edges' small steps from the k-mesh to the true extrema, and the spin–orbit shift", "in choosing the cells, any more or less O than a stoichiometric face has was priced at whichever end of the semiconductor's range of chemical potentials favours it least", "the search could add or remove outer atoms, so the element that meets the contact needn't be the one that usually ends this face"], "caution": "Some of these results are doubtful; see the notes after them.", "electron_barrier_eV": -0.47, "hole_barrier_eV": 2.97, "hse06_band_gap_eV": 2.5, "interface_energy_J_per_m2": -0.65, "interface_energy_with_no_reservoir_J_per_m2": 1.05, "values_are": "means over the cells", "cells_without_a_result": 0, "barrier_standard_error_eV": 0.27, "barrier_standard_error_is": "from the 0.27 eV by which such a contact's cells usually scatter", "chemical_potentials_against_the_elements_eV": {"Zn": -1.64, "O": -1.64, "Hf": -1.56, "Rh": -0.52}, "cells": [{"contact_face": "(111)", "contact_strains_percent": [1.3, 1.3], "area_angstrom2": 27.3, "formula": "Hf8O26Rh16Zn25", "electron_barrier_eV": -0.47, "hole_barrier_eV": 2.97, "interface_energy_J_per_m2": -0.65, "rough_electron_barrier_at_the_opposite_face_eV": -0.54, "depth_of_the_deepest_atom_whose_bonding_differs_from_the_bulks_angstrom": 5.0, "k_mesh": [6, 6, 1], "largest_force_eV_per_angstrom": 0.055, "relaxation_settled": true, "thickest_mixed_layer_angstrom": 3.0, "contact_atoms": 24, "contact_atoms_over_3.6_angstrom_from_the_semiconductors": 13, "structure_from_the_learned_potential": {"lattice_angstrom": [[4.858, 2.805, 0.0], [-4.858, 2.805, 0.0], [-1.414, 1.576, 36.625]], "species": ["Hf", "Rh", "Rh", "Rh", "Rh", "Rh", "Rh", "Hf", "Zn", "Zn", "O", "Hf", "O", "O", "O", "Zn", "Zn", "O", "Zn", "Zn", "Zn", "Zn", "O", "O", "O", "Zn", "Zn", "Zn", "O", "O", "O", "Zn", "Zn", "Zn", "O", "O", "O", "Zn", "Zn", "Zn", "O", "O", "O", "Zn", "Zn", "Zn", "O", "O", "O", "Zn", "Zn", "Zn", "O", "O", "O", "Hf", "O", "O", "O", "Hf", "Rh", "Zn", "Zn", "Rh", "Rh", "Rh", "Hf", "Hf", "Rh", "Rh", "Rh", "Hf", "Rh", "Rh", "Rh"], "cartesian_positions_angstrom": [[3.134, 2.954, -15.316], [0.739, 1.566, -15.335], [-1.709, 2.955, -15.318], [0.734, 4.363, -15.336], [-2.53, 1.561, -13.007], [2.355, 1.562, -13.01], [-0.092, 0.183, -13.122], [-0.073, 2.978, -13.226], [-1.745, 2.841, -10.88], [1.713, 2.854, -10.838], [-0.047, 3.722, -9.973], [-0.016, 0.026, -10.618], [1.605, 0.945, -9.858], [-1.596, 0.997, -9.844], [-0.005, 5.589, -7.512], [-3.047, 3.656, -7.858], [-1.648, 1.151, -7.849], [1.604, 2.809, -7.452], [-0.178, 3.598, -7.911], [-1.615, 2.814, -5.701], [0.002, -0.002, -5.5], [1.616, 2.811, -5.452], [1.645, 0.918, -4.925], [-1.61, 0.973, -4.929], [-0.033, 3.734, -4.918], [1.619, 0.935, -2.929], [-1.619, 0.935, -2.929], [0.0, 3.74, -2.929], [-1.619, 2.805, -2.296], [0.0, 0.0, -2.296], [1.619, 2.805, -2.296], [-1.619, 2.805, -0.316], [0.0, 0.0, -0.316], [1.619, 2.805, -0.316], [1.619, 0.935, 0.316], [-1.619, 0.935, 0.316], [0.0, 3.74, 0.316], [1.619, 0.935, 2.296], [-1.619, 0.935, 2.296], [0.0, 3.74, 2.296], [-1.619, 2.805, 2.929], [0.0, 0.0, 2.929], [1.619, 2.805, 2.929], [-1.623, 2.827, 4.887], [-0.027, -0.017, 4.888], [1.647, 2.787, 4.886], [1.589, 0.917, 5.551], [-1.62, 0.966, 5.559], [0.028, 3.717, 5.541], [0.172, 3.626, 7.48], [-3.416, 3.628, 7.491], [-1.613, 1.139, 7.502], [-0.157, 5.489, 8.163], [-1.624, 2.999, 8.175], [1.78, 2.71, 8.192], [3.228, 1.883, 9.581], [-1.292, 0.806, 10.593], [1.672, 1.183, 10.718], [-0.347, 3.609, 10.767], [0.042, 1.856, 11.66], [2.511, 3.371, 12.492], [-2.418, 3.239, 12.505], [0.038, 4.585, 12.539], [-0.679, 3.08, 14.446], [1.7, 1.79, 14.508], [4.221, 3.173, 14.535], [1.744, 4.556, 14.743], [-1.498, 4.529, 16.728], [0.916, 3.122, 16.826], [-1.477, 1.723, 16.834], [-3.931, 3.152, 16.843], [0.13, 1.733, 19.061], [-2.294, 3.134, 19.058], [0.121, 4.534, 19.046], [2.558, 3.125, 19.05]]}, "structure_relaxed_in_r2scan": {"lattice_angstrom": [[4.858, 2.805, 0.0], [-4.858, 2.805, 0.0], [-1.414, 1.57, 36.633]], "species": ["Hf", "Rh", "Rh", "Rh", "Rh", "Rh", "Rh", "Hf", "Zn", "Zn", "O", "Hf", "O", "O", "O", "Zn", "Zn", "O", "Zn", "Zn", "Zn", "Zn", "O", "O", "O", "Zn", "Zn", "Zn", "O", "O", "O", "Zn", "Zn", "Zn", "O", "O", "O", "Zn", "Zn", "Zn", "O", "O", "O", "Zn", "Zn", "Zn", "O", "O", "O", "Zn", "Zn", "Zn", "O", "O", "O", "Hf", "O", "O", "O", "Hf", "Rh", "Zn", "Zn", "Rh", "Rh", "Rh", "Hf", "Hf", "Rh", "Rh", "Rh", "Hf", "Rh", "Rh", "Rh"], "cartesian_positions_angstrom": [[3.154, 2.957, -15.304], [0.764, 1.559, -15.351], [-1.689, 2.962, -15.339], [0.759, 4.373, -15.356], [-2.484, 1.543, -13.023], [2.404, 1.576, -13.018], [-0.031, 0.178, -13.121], [-0.039, 2.976, -13.271], [-1.745, 2.866, -10.935], [1.696, 2.867, -10.878], [-0.051, 3.748, -9.923], [-0.039, 0.027, -10.625], [1.586, 0.921, -9.851], [-1.608, 0.976, -9.83], [-0.011, 5.602, -7.464], [-3.071, 3.664, -7.878], [-1.652, 1.14, -7.861], [1.605, 2.808, -7.429], [-0.156, 3.624, -7.924], [-1.625, 2.806, -5.732], [-0.007, -0.005, -5.475], [1.609, 2.805, -5.444], [1.65, 0.908, -4.917], [-1.622, 0.98, -4.917], [-0.052, 3.718, -4.913], [1.619, 0.935, -2.929], [-1.619, 0.935, -2.929], [0.0, 3.74, -2.929], [-1.619, 2.805, -2.296], [0.0, 0.0, -2.296], [1.619, 2.805, -2.296], [-1.619, 2.805, -0.316], [0.0, 0.0, -0.316], [1.619, 2.805, -0.316], [1.619, 0.935, 0.316], [-1.619, 0.935, 0.316], [0.0, 3.74, 0.316], [1.619, 0.935, 2.296], [-1.619, 0.935, 2.296], [0.0, 3.74, 2.296], [-1.619, 2.805, 2.929], [0.0, 0.0, 2.929], [1.619, 2.805, 2.929], [-1.621, 2.83, 4.895], [-0.028, -0.014, 4.897], [1.65, 2.79, 4.894], [1.59, 0.919, 5.549], [-1.619, 0.969, 5.565], [0.03, 3.719, 5.54], [0.175, 3.633, 7.486], [-3.413, 3.637, 7.497], [-1.61, 1.146, 7.518], [-0.154, 5.493, 8.148], [-1.622, 3.012, 8.169], [1.782, 2.714, 8.185], [3.23, 1.893, 9.589], [-1.278, 0.839, 10.531], [1.678, 1.219, 10.735], [-0.345, 3.622, 10.754], [0.013, 1.868, 11.64], [2.537, 3.334, 12.464], [-2.469, 3.212, 12.522], [0.012, 4.576, 12.547], [-0.67, 3.056, 14.433], [1.722, 1.804, 14.521], [4.224, 3.179, 14.534], [1.746, 4.529, 14.766], [-1.477, 4.525, 16.732], [0.923, 3.112, 16.839], [-1.462, 1.729, 16.837], [-3.919, 3.153, 16.841], [0.142, 1.724, 19.074], [-2.283, 3.128, 19.058], [0.145, 4.529, 19.046], [2.57, 3.131, 19.047]]}}], "notes_on_the_results": {"notes": ["in cell 1 one or more of the contact's atoms have at least four O neighbours, as in their oxide, which the mixed layer's thickness can miss; the barrier is that of this reacted interface", "at electron barriers under 0.37 eV the Fermi level is inside r²SCAN's own conduction band, whose electrons may hold the barrier up", "in its cell the two crystals have mixed, so the interface isn't abrupt: the barrier there is that of the mixed layer found, and not of the contact's own crystal and face, and the interface energy includes the heat of that reaction, as far as this thin cell and short search let it go", "the search could add or remove atoms at the chemical potentials given, as if from a reservoir, and the interface energy includes what that gained; had the two crystals been their only source, with pure elements left over, the same cells would give 1.05 J/m², or less if those elements reacted in turn"]}, "run_times": ["structure search with the learned potential PET-MAD, 2 runs (75 to 125 atoms): 480 to 493 s each on 16 vCPUs (AMD EPYC, Intel Xeon).", "r²SCAN relaxation in our DFT code (75 atoms): 118 s on 16 vCPUs (AMD EPYC).", "r²SCAN single point in our DFT code (75 atoms): 176 s on 16 vCPUs (AMD EPYC)."]}